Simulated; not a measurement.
{"formula": "Zr6MnSe2", "space_group": "P-62m", "property": "relaxed structure and formation energy", "method": {"name": "r²SCAN", "program": "dft", "known_error": "On magnetic metals in our tests, it missed measured formation enthalpies by 0.08 eV per atom and volumes by 2% on average. Its competing phases and elements may have used any of our builds. Put on one zero, their energies agreed within 0.13 meV per atom in nine of ten, but about one magnetic run in fifty ended in another state."}, "notes": ["A learned potential took the relaxation's first steps, and DFT finished it. No distortion of lower symmetry was looked for, except any that an order of spins or orbitals brings, so the crystal may be unstable against one.", "The hull is built from a list of measured and predicted phases of these elements, in the same method. Most of those were relaxed by a learned potential and then loosely by DFT, which in a few left the potential's cell as it was.", "In our tests the cohesive energies of 22 transition metals missed by 0.4 eV per atom on average, and a compound carries its elements' errors in proportion.", "The states at the Fermi level are averaged over about 0.1 eV.", "A label such as Zr1 counts that element's sites, in the structure's order.", "Our list of phases has no other structure of this formula, so none was compared.", "r²SCAN can give a metal moments that are too large, or that the real one lacks, and can choose the wrong order."], "values": {"formation_energy_eV_per_atom": -0.688, "energy_above_hull_meV_per_atom": 46, "cohesive_energy_eV_per_atom": 5.4, "band_gap_eV": 0.0, "states_at_fermi_level_per_eV_per_atom": 0.63, "unenhanced_sommerfeld_coefficient_mJ_per_K2_per_mol_of_atoms": 1.48, "density_g_per_cm3": 7.11, "volume_Å3_per_atom": 19.72, "magnetic_order": "ferromagnetic", "kind_of_order_is_decided_in_this_method": true, "net_moment_μB_per_formula_unit": 2.01, "dimensions_of_bonding": 3, "is_polar": false, "nearest_neighbours_Å": {"Zr–Mn": 2.6, "Zr–Se": 2.87}, "neighbours": {"Zr1": "4 Se at 2.90 Å, 8 Zr (2 at 3.10, 4 at 3.28 and 2 at 3.65 Å) and 1 Mn at 3.13 Å", "Zr2": "2 Mn at 2.60 Å (89° apart), 2 Se at 2.87 Å and 10 Zr at 3.10 to 3.65 Å", "Mn": "9 Zr (6 at 2.60 and 3 at 3.13 Å)", "Se": "9 Zr (3 at 2.87 and 6 at 2.90 Å)"}, "shortest_distances_of_other_pairs_Å": {"Mn–Mn": 3.65}, "lowest_mixture_of_other_formulas": [{"formula": "Zr2Se", "space_group": "Pnnm", "share_of_atoms": 0.667, "formation_energy_eV_per_atom": -1.058, "structure_is_from": "the Materials Project"}, {"formula": "ZrMn2", "space_group": "P6_3/mmc", "share_of_atoms": 0.167, "formation_energy_eV_per_atom": -0.171, "structure_is_from": "the Materials Project"}, {"formula": "Zr", "share_of_atoms": 0.167}], "energy_above_that_mixture_meV_per_atom": 46}, "structure": {"cell": {"a": 7.495, "c": 3.649}, "sites": [["Zr", "3f", 0.4174, 0, 0], ["Zr", "3g", 0.7523, 0, 0.5], ["Mn", "1a", 0, 0, 0], ["Se", "2d", "1/3", "2/3", 0.5]], "relaxed_in": "r²SCAN", "before_relaxation": {"source": "a calculated one from the Alexandria database", "space_group": "P-62m", "cell": {"a": 7.579, "c": 3.562}, "sites": [["Zr", "3f", 0.4136, 0, 0], ["Zr", "3g", 0.7525, 0, 0.5], ["Mn", "1a", 0, 0, 0], ["Se", "2d", "1/3", "2/3", 0.5]]}}, "notes_on_the_results": {"notes": ["Through its 4 Se, Zr1 shares edges with 8 Zr, and corners with 16 Zr (Zr–Se–Zr 69 to 141°). Through its 2 Se, Zr2 shares edges with 2 Zr, and corners with 12 Zr (Zr–Se–Zr 69 to 141°). That count leaves out Mn.", "The formation energy is relative to ω-Zr (lower in r²SCAN than its usual form), antiferromagnetic δ-Mn (lower in r²SCAN than its usual form) and trigonal Se.", "The relaxed crystal is itself among the listed phases, one built by analogy with a form of Zr₆MnTe₂."]}, "run_times": {"relaxation_and_ground_state": ["The learned potential PET-OMat, first guess at the structure, which DFT may not use (9 atoms): 12 s on 4 vCPUs (AMD EPYC).", "r²SCAN single point, 11 runs (9 atoms): from 11 s (297 k-points, light settings) to 42 s (360 k-points, spin-polarised, light settings) on 4 vCPUs (AMD EPYC), summing to 5.1 min.", "r²SCAN single point, 9 runs (spin-polarised): from 16 s (18 atoms, 5×5×5 k-mesh, light settings) to 2.8 min (36 atoms, 144 k-points, light settings) on 16 vCPUs (AMD EPYC), summing to 7.5 min.", "r²SCAN relaxation, 2 runs (9 atoms, spin-polarised): 18 s (275 k-points, 6 steps) and 25 s (686 k-points, 4 steps) on 16 vCPUs (AMD EPYC).", "r²SCAN single point with band energies (9 atoms, 672 k-points, bands at 132 k-points, spin-polarised): 30 s on 16 vCPUs (AMD EPYC).", "Together these used 2.7 vCPU-hours."]}}